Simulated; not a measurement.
{"formula": "IrP2", "space_group": "P2_1/c", "property": "phonon spectrum", "method": {"name": "harmonic phonons by finite displacements in r²SCAN", "program": "The DFT code for the forces and phonopy 4.13 for the interpolation, with our own scripts for the force constants and sums", "known_error": "In our tests of r²SCAN on insulators without moments, the highest optical frequency at Γ, without any longitudinal shift, was typically 1.3% from the measured one (91 crystals) and the entropy at 298 K 1.2% (62), with nine in ten within about 6 and 4%, but one soft polar mode was 30% too low."}, "notes": ["The force constants are from frozen waves at 8 distinct wavevectors, on a superlattice that is at least 11 Å across.", "The LO–TO splitting is from Born charges and ε∞ found by perturbation theory with r²SCAN.", "The sums over the modes are given whether or not the crystal survives to each temperature, and leave out anharmonicity and thermal expansion.", "An instability between the calculated wavevectors could be missed, as could a weak one to a uniform strain.", "The Debye temperature is that of a Debye spectrum with the same mean frequency, and can lie far from the usual one, which rests on the sound waves.", "The dispersion's lines are in the reciprocal axes of the conventional cell, and run from Γ up to the wave that doubles the primitive cell. A point with * is interpolated, which is least sure for the lowest branches, and can make a real mode imaginary. At ζ = 0 the longitudinal modes have their shift for that direction.", "Wavevectors q are in the reciprocal axes of the conventional cell.", "The values leave out spin–orbit coupling."], "structure": {"cell": {"a": 5.771, "b": 5.806, "c": 5.87, "beta": 111.32}, "sites": [["Ir", "4e", 0.2278, 0.0011, 0.2085], ["P", "4e", 0.1654, 0.1235, 0.8119], ["P", "4e", 0.3422, 0.6183, 0.1298]], "relaxed_in": "r²SCAN", "starting_structure": "a calculated one from the Materials Project"}, "values": {"has_imaginary_modes": false, "highest_frequency_cm-1": 526, "optical_frequencies_at_gamma_cm-1": [134, 140, 145, 151, 154, 160, 178, 205, 209, 287, 288, 293, 307, 314, 317, 322, 333, 345, 359, 359, 359, 377, 385, 390, 392, 441, 463, 464, 469, 475, 479, 501, 526], "frequencies_at_zone_boundary_cm-1": {"q = (1/2, 0, 0)": [88, 95, 111, 112, 157, 162, 166, 167, 167, 176, 177, 186, 286, 288, 294, 294, 324, 326, 330, 350, 351, 358, 360, 367, 368, 382, 386, 392, 443, 465, 470, 478, 481, 489, 491, 521], "q = (0, 1/2, 0)": [95, 95, 111, 111, 147, 147, 158, 158, 175, 175, 199, 199, 276, 276, 294, 294, 304, 304, 326, 326, 358, 358, 368, 368, 375, 375, 424, 424, 445, 445, 468, 468, 486, 486, 511, 511], "q = (0, 0, 1/2)": [96, 96, 106, 106, 159, 159, 164, 164, 176, 176, 182, 182, 283, 283, 292, 292, 322, 322, 344, 344, 357, 357, 360, 360, 378, 378, 396, 396, 454, 454, 468, 468, 490, 490, 503, 503], "q = (1/2, 0, 1/2)": [119, 119, 131, 131, 148, 148, 158, 158, 177, 177, 204, 204, 277, 277, 285, 285, 320, 320, 322, 322, 350, 350, 374, 374, 380, 380, 389, 389, 454, 454, 477, 477, 486, 486, 505, 505], "q = (1/2, 1/2, 1/2)": [123, 123, 130, 130, 165, 165, 175, 175, 180, 180, 211, 211, 256, 256, 267, 267, 310, 310, 327, 327, 352, 352, 385, 385, 387, 387, 401, 401, 454, 454, 466, 466, 498, 498, 506, 506], "q = (0, 1/2, 1/2)": [130, 130, 143, 143, 147, 147, 156, 156, 180, 180, 187, 187, 272, 272, 274, 274, 316, 316, 331, 331, 364, 364, 365, 365, 390, 390, 407, 407, 456, 456, 469, 469, 490, 490, 504, 504], "q = (1/2, 1/2, 0)": [134, 134, 144, 144, 150, 150, 154, 154, 180, 180, 182, 182, 269, 269, 278, 278, 323, 323, 329, 329, 361, 361, 366, 366, 377, 377, 416, 416, 445, 445, 465, 465, 492, 492, 511, 511]}, "dispersion_cm-1": {"(ζ, 0, 0)": {"ζ = 0": [0, 0, 0, 134, 140, 145, 151, 154, 160, 178, 205, 209, 287, 288, 293, 308, 314, 322, 333, 345, 358, 359, 359, 365, 377, 385, 390, 397, 441, 463, 464, 469, 479, 479, 501, 526], "ζ = 1/4*": [53, 55, 96, 133, 137, 149, 156, 159, 166, 175, 195, 201, 286, 289, 291, 305, 320, 323, 330, 349, 352, 359, 359, 367, 375, 378, 389, 396, 442, 465, 470, 472, 477, 483, 498, 523], "ζ = 1/2": [88, 95, 111, 112, 157, 162, 166, 167, 167, 176, 177, 186, 286, 288, 294, 294, 324, 326, 330, 350, 351, 358, 360, 367, 368, 382, 386, 392, 443, 465, 470, 478, 481, 489, 491, 521]}, "(0, ζ, 0)": {"ζ = 0": [0, 0, 0, 134, 140, 145, 151, 154, 161, 178, 205, 209, 287, 288, 306, 307, 317, 317, 322, 333, 359, 359, 359, 364, 377, 385, 392, 393, 441, 464, 464, 469, 475, 482, 501, 526], "ζ = 1/4*": [48, 61, 95, 131, 141, 146, 151, 160, 162, 176, 202, 206, 282, 282, 299, 301, 307, 311, 327, 332, 359, 360, 364, 368, 371, 373, 408, 409, 440, 460, 460, 480, 481, 492, 492, 522], "ζ = 1/2": [95, 95, 111, 111, 147, 147, 158, 158, 175, 175, 199, 199, 276, 276, 294, 294, 304, 304, 326, 326, 358, 358, 368, 368, 375, 375, 424, 424, 445, 445, 468, 468, 486, 486, 511, 511]}, "(0, 0, ζ)": {"ζ = 0": [0, 0, 0, 134, 140, 145, 151, 154, 160, 178, 205, 209, 287, 288, 293, 310, 314, 322, 333, 345, 357, 359, 359, 368, 377, 385, 390, 393, 441, 463, 465, 469, 477, 479, 501, 526], "ζ = 1/4*": [53, 56, 98, 125, 139, 152, 155, 158, 168, 177, 197, 199, 285, 286, 290, 304, 322, 322, 332, 350, 353, 358, 358, 366, 378, 380, 391, 396, 445, 463, 465, 472, 477, 487, 499, 519], "ζ = 1/2": [96, 96, 106, 106, 159, 159, 164, 164, 176, 176, 182, 182, 283, 283, 292, 292, 322, 322, 344, 344, 357, 357, 360, 360, 378, 378, 396, 396, 454, 454, 468, 468, 490, 490, 503, 503]}}, "density_of_states": {"bin_width_cm-1": 40, "percent_of_modes": [0, 1, 4, 13, 13, 2, 5, 9, 12, 14, 3, 11, 11, 0]}, "mean_frequency_cm-1": 308, "mean_frequency_by_element_cm-1": {"Ir": 171, "P": 376}, "debye_temperature_of_the_mean_frequency_K": 591, "widest_gap_cm-1": 45, "branch_groups": [{"branches": 12, "range_cm-1": [0, 211], "kinetic_energy_percent": {"Ir": 91}}, {"branches": 16, "range_cm-1": [256, 424], "kinetic_energy_percent": {"P": 94}}, {"branches": 8, "range_cm-1": [439, 526], "kinetic_energy_percent": {"P": 98}}], "zero_point_energy_meV_per_atom": 57.3, "vibrational_free_energy_meV_per_atom": {"50 K": 57, "100 K": 56, "200 K": 47, "298 K": 30, "600 K": -60, "1000 K": -236}, "vibrational_entropy_J_per_K_mol_atoms": {"50 K": 0.8, "100 K": 4.2, "200 K": 12.8, "298 K": 20.2, "600 K": 35.9, "1000 K": 48.2}, "isochoric_heat_capacity_J_per_K_mol_atoms": {"50 K": 2.4, "100 K": 8.1, "200 K": 16.6, "298 K": 20.4, "600 K": 23.7, "1000 K": 24.5}, "isochoric_specific_heat_at_298_K_J_per_g_K": 0.241, "mean_on_site_force_constant_N_per_m": {"Ir": 380, "P": 274}, "rms_displacement_along_one_axis_at_298_K_Å": {"Ir": 0.045, "P": 0.054}, "rms_displacement_along_one_axis_at_0_K_Å": {"Ir": 0.024, "P": 0.04}, "rms_displacement_by_axis_at_298_K_Å": {"Ir": {"a": 0.045, "b": 0.044, "c": 0.044}, "P": {"a": 0.055, "b": 0.053, "c": 0.054}}}, "ground_state": {"method": "r²SCAN", "program": "dft", "energy_above_hull_meV_per_atom": 0, "magnetic_order": "none"}, "notes_on_the_results": {"notes": ["The optical frequencies at Γ are without the shift of the longitudinal modes, which takes none above the highest.", "The zone's boundary is listed only where a wave doubles the cell. The softest mode there has 79% of its kinetic energy on Ir and 21% on P, and moves the atoms mostly along c.", "The remaining notes are on the crystal's structure and ground state.", "At its size, the gap in r²SCAN is typically 20 to 40% too narrow, by our tests, and can be under half the real one."]}, "run_times": {"this_property": ["r²SCAN single point, 82 runs: from 8 s (12 atoms, 320 k-points) to 72 s (24 atoms, 160 k-points) on 16 vCPUs (AMD EPYC), summing to 46 min.", "r²SCAN DFPT permittivity and Born charges with their ground state (12 atoms, 80 k-points, further k-points of its own for the field's response): 23 s on 16 vCPUs (AMD EPYC).", "phonopy, phonon spectrum and thermal properties from given force constants (12 atoms): 3 s on 4 vCPUs (AMD EPYC).", "phonopy, phonon density of states from given force constants (12 atoms): 2 s on 4 vCPUs (AMD EPYC).", "phonopy, phonon dispersion from given force constants (12 atoms): 1 s on 4 vCPUs (AMD EPYC).", "Together these used 12 vCPU-hours."]}}